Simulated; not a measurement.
{"molecule": "MoI5", "what": "How molybdenum pentaiodide ionises, takes up an electron and breaks into ions, in the gas", "formula": "I5Mo", "about": "Each species is calculated as one molecule in vacuum, in its lowest form found. Molecules are chosen to fill series, and some have never been made.", "series": ["The ions of MI5, in the gas", "The ions of MoX5, in the gas", "The ions of MoCl₅₋ₙIₙ, in the gas", "The ions of MoIₙ, in the gas", "Ions by the loss of I from MI5, in the gas", "Ions by the loss of X from MoX5, in the gas", "Ions by the loss of I from MoIₙ, in the gas"], "method": {"program": "PySCF 2.15.1, with density fitting. Our own code converges most of its orbitals, by direct minimisation, moves the atoms, and does some of its sums in a faster order.", "structures": "Relaxed in ωB97X-D3(BJ) and def2-TZVP (def2-SVP on C and H past 12 atoms), with core potentials beyond Kr, and with diffuse s and p functions for an anion. Differences of its forces gave the harmonic vibrations. Hirshfeld's charges and spins rest on spherical, spin-restricted Hartree–Fock atoms in their ground configurations, with fractional fillings.", "search": "A neutral's shapes, conformers and spins were searched with the learned potential OrbMol-v2, and then with DFT. Each ion was relaxed in its likely spins, first in def2-SVP, from the neutral's structure, from forms that the potential proposed and, with up to 8 atoms, from stretched and bent ones. It's the lowest form that any start reached, even if its bonds changed. Other isomers weren't searched for, and may lie lower. For MoI5⁺, a low form with other bonds that the search had passed over was then tried in ωB97M-V. Whatever its spin, such a further form is given only if, with the shared terms, it's over 0.05 eV below the first in ωB97M-V, and below it in another functional too.", "energies": "Differences of single points on those structures, with all electrons and scalar relativity (X2C), in x2c-TZVPPall with diffuse s, p and d functions (on H, x2c-TZVPall with a diffuse s). Each electronic state is the lowest found in ωB97X-D3(BJ), and the other methods start from it. Open shells are unrestricted, and so is a singlet where that was found to lower it. The main method is ωB97M-V, whose VV10 term is added after convergence, and B2GP-PLYP is a double hybrid. Each species has the spin that is lowest in ωB97M-V, unless all three other functionals put another lower. PBE0, and r²SCAN more so, tend to spread a hole or an extra electron too widely, which makes such ions too stable. An anion counts only if it holds its electron, in ωB97M-V and at its own structure, since the energy of one that doesn't depends on the basis.", "CCSD(T)": "On BHandHLYP's determinant of the same state, in x2c-QZVPPall with diffuse s to f functions (on H, x2c-TZVPPall with diffuse s and p). The empty orbitals are cut to the natural ones with fillings over about 10⁻⁴, and MP2 adds the rest. The valence is correlated, with the outer core of groups 1 to 12 and the filled d shell of groups 13 and 14. It isn't extrapolated to a complete basis.", "shared_terms": "Every method's value includes the same spin–orbit shift, from two-component X2C with Boettger's screening, in a split-valence basis, with 30% exact and 70% non-collinear Slater exchange, whose spin part is scaled where a transition metal's spin would otherwise change. In tests that scaling itself lowered a state by up to 0.14 eV (2% of an ionisation energy), and which states had it isn't recorded. The shift can also miss much of a degenerate level's lowering, which matters most in small radicals of heavy metals. Adiabatic values and thresholds are for 0 K, with the same unscaled zero-point energies. Vertical ones have none. An affinity is positive where the anion lies below the neutral.", "neutrals_whose_search_was_refined_in_PBE0-D3(BJ)_in_dft": ["MoI5", "MoI4"]}, "checks_against_measurements": ["On 24 measured vertical ionisation energies of transition metals' compounds (d⁰ and d¹⁰ halides and oxides, metallocenes and two carbonyls), ωB97M-V is off by a mean of 0.22 eV (2.3%), which passes the limit of 5% that was set beforehand, as do its trends. It had no case like this one, so this counts as unchecked.", "On 23 measured adiabatic ionisation energies of transition metals' compounds (small oxides, carbonyls, Cp compounds and three monofluorides), ωB97M-V is off by a mean of 0.22 eV (2.9%), which passes the limit of 5% that was set beforehand, as do its trends. It had no case like this one, so this counts as unchecked.", "On 36 measured adiabatic electron affinities of transition metals' compounds (mostly oxides and carbonyls, with only two halides), ωB97M-V is off by a mean of 0.20 eV (9.8%), which passes the limit of 12% that was set beforehand, as do its trends. It had no case like this one, so this counts as unchecked.", "On 14 measured vertical detachment energies (two thirds of them of metal halides' closed-shell anions), ωB97M-V is off by a mean of 0.13 eV (2.7%), but that is too few to judge. It gave no value for 1 more. Its mean signed error is -2.0%, and its largest is 0.22 eV. Its differences between related molecules are 17% off, and 5 of the 5 that are clearly not zero have the right sign. The other methods' mean errors are PBE0-D3(BJ) 11.1% on 14, r²SCAN-D4 15.0% on 14, B2GP-PLYP-D3(BJ) 5.4% on 14, CCSD(T) 1.2% on 14.", "On 16 measured thresholds of dissociative ionisation (of halomethanes, three hydrides and three carbonyls), ωB97M-V is off by a mean of 0.25 eV (2.1%), which passes the limit of 3% that was set beforehand, as do its trends. It had no case like this one, so this counts as unchecked.", "Vertical affinities and the other thresholds have no check of their own."], "check_of_the_search": "120 of these molecules, of up to 25 atoms, were drawn at random and calculated again from other starts, with twice the search. Of 63 main-group ones, 59 kept their ionisation energies and adiabatic affinity within 0.05 eV (about 0.5% of an ionisation energy), and in 1 a value changed by over 0.2 eV or only one search found the ion. Of 57 with a transition metal, 54 kept their ionisation energies and adiabatic affinity within 0.05 eV (about 0.5% of an ionisation energy), and in none a value changed by over 0.2 eV or only one search found the ion.", "check_in_a_second_code": "Psi4 1.11 repeated ωB97M-V's single points for 56 small molecules drawn at random, from its own first guess and with no search for the electronic state. Of 99 adiabatic ionisation energies and affinities, 88 agree within 0.02 eV (about 0.2% of an ionisation energy, or 1% of an affinity), and 9 differ by over 0.1 eV. In 8 of those Psi4's total energies are the higher, as they would be if it stopped in a higher state. The median difference is 0.3 meV. ", "doubts": ["ωB97X-D3(BJ)'s bonds from iodine to heavy atoms are often 1 to 2% shorter than PBE0-D3(BJ)'s, and probably too short and stiff. We estimate that this lowers every method's vertical affinity and detachment energy by about 0.05 eV for each iodine, and by up to 0.3 eV (10 to 17%) in SnI4.", "Some of these results are doubtful; see the notes after them."], "ionisation": {"vertical_ionisation_energy": {"eV": {"ωB97M-V": 8.32, "PBE0-D3(BJ)": 7.88, "r²SCAN-D4": 7.71, "B2GP-PLYP-D3(BJ)": 7.8, "CCSD(T)": 7.99}, "agreement": "They agree on its sign, and span 0.61 eV (7% of ωB97M-V's).", "of_which_eV": {"spin–orbit": -0.08}}, "adiabatic_ionisation_energy": {"the_ion_is": "rearranged", "eV": {"ωB97M-V": 8.15, "PBE0-D3(BJ)": 7.96, "r²SCAN-D4": 7.9, "B2GP-PLYP-D3(BJ)": 7.95, "CCSD(T)": 8.07}, "agreement": "They agree on its sign, and span 0.25 eV (3% of ωB97M-V's).", "of_which_eV": {"zero-point": 0.0, "spin–orbit": -0.02}}, "the_ion's_relaxation_from_the_neutral's_structure_in_ωB97M-V_eV": -0.23, "the_orbital_that_is_emptied_in_ωB97M-V": {"percent_on": {"I 5p": 100}, "rms_radius_Å": 2.9, "without_that_electron_it_is_a": "triplet"}, "notes": ["MoI5⁺ has 1 new I–I contact at a bonding distance (2.98 Å).", "A spectrum is unlikely to show the adiabatic value, since that form is so unlike the neutral, and a barrier may lie between them."]}, "attachment": {"vertical_electron_affinity": {"eV": {"ωB97M-V": 3.73, "PBE0-D3(BJ)": 3.41, "r²SCAN-D4": 3.2, "B2GP-PLYP-D3(BJ)": 3.03, "CCSD(T)": 3.33}, "agreement": "They agree on its sign, and span 0.70 eV (19% of ωB97M-V's).", "of_which_eV": {"spin–orbit": 0.01}}, "adiabatic_electron_affinity": {"eV": {"ωB97M-V": 4.44, "PBE0-D3(BJ)": 4.07, "r²SCAN-D4": 3.92, "B2GP-PLYP-D3(BJ)": 3.68, "CCSD(T)": 4.07}, "agreement": "They agree on its sign, and span 0.76 eV (17% of ωB97M-V's).", "of_which_eV": {"zero-point": 0.01, "spin–orbit": -0.08}}, "anion's_vertical_detachment_energy": {"eV": {"ωB97M-V": 4.34, "PBE0-D3(BJ)": 3.91, "r²SCAN-D4": 3.65, "B2GP-PLYP-D3(BJ)": 3.53, "CCSD(T)": 3.88}, "agreement": "They agree on its sign, and span 0.81 eV (19% of ωB97M-V's).", "of_which_eV": {"spin–orbit": -0.24}}, "the_ion's_relaxation_from_the_neutral's_structure_in_ωB97M-V_eV": -0.79, "the_extra_electron's_orbital_in_the_relaxed_anion_in_ωB97M-V": {"percent_on": {"Mo 4d": 62, "I 5p": 36}, "rms_radius_Å": 2.0, "without_that_electron_it_is_a": "doublet"}}, "breaking": {"a_threshold_is": "The least energy that an electron has to bring, for two parts at rest in their lowest forms. An ion can appear later than that, since no barrier or rate of breaking is calculated, and attachment happens only at the molecule's resonances, which aren't calculated either. A negative threshold means that the step gives out energy. To break a bond into neutrals or an ion pair, an electron usually has to excite the molecule first, which can take several eV more than the energy given. Only the breaks that are listed were calculated, and another, such as one within a ligand or the loss of H2 or HX, may need less.", "breaks": [{"parts": [{"species": "MoI4", "name": "molybdenum tetraiodide", "spins": {"MoI4": "triplet", "MoI4⁺": "doublet", "MoI4⁻": "quartet"}, "in_ωB97M-V_eV": {"adiabatic ionisation energy": 8.21, "adiabatic electron affinity": 3.29}}, {"species": "I", "name": "iodine atom", "spins": {"I": "doublet", "I⁺": "triplet", "I⁻": "singlet"}, "in_ωB97M-V_eV": {"adiabatic ionisation energy": 10.32, "adiabatic electron affinity": 2.92}}], "thresholds": [{"bond dissociation energy at 0 K": "MoI5 → MoI4 + I", "eV": {"ωB97M-V": 0.37, "PBE0-D3(BJ)": 0.74, "r²SCAN-D4": 0.71, "B2GP-PLYP-D3(BJ)": 1.15, "CCSD(T)": 0.64}, "agreement": "They agree on its sign, and span 0.78 eV (211% of ωB97M-V's).", "of_which_eV": {"zero-point": -0.02, "spin–orbit": -0.19}}, {"dissociative ionisation": "e⁻ + MoI5 → MoI4⁺ + I + 2 e⁻", "eV": {"ωB97M-V": 8.58, "PBE0-D3(BJ)": 8.66, "r²SCAN-D4": 8.49, "B2GP-PLYP-D3(BJ)": 8.62, "CCSD(T)": 8.48}, "agreement": "They agree on its sign, and span 0.18 eV (2% of ωB97M-V's).", "of_which_eV": {"zero-point": -0.01, "spin–orbit": -0.24}, "dissociation_energy_of_MoI5⁺_into_these_in_ωB97M-V_eV": 0.43}, {"dissociative ionisation": "e⁻ + MoI5 → MoI4 + I⁺ + 2 e⁻", "eV": {"ωB97M-V": 10.69, "PBE0-D3(BJ)": 11.1, "r²SCAN-D4": 11.09, "B2GP-PLYP-D3(BJ)": 11.42, "CCSD(T)": 10.89}, "agreement": "They agree on its sign, and span 0.73 eV (7% of ωB97M-V's).", "of_which_eV": {"zero-point": -0.02, "spin–orbit": -0.4}, "dissociation_energy_of_MoI5⁺_into_these_in_ωB97M-V_eV": 2.54}, {"dissociative attachment": "e⁻ + MoI5 → MoI4⁻ + I", "eV": {"ωB97M-V": -2.92, "PBE0-D3(BJ)": -2.24, "r²SCAN-D4": -2.09, "B2GP-PLYP-D3(BJ)": -1.55, "CCSD(T)": -2.37}, "agreement": "They agree on its sign, and span 1.37 eV (47% of ωB97M-V's).", "of_which_eV": {"zero-point": -0.04, "spin–orbit": -0.17}, "dissociation_energy_of_MoI5⁻_into_these_in_ωB97M-V_eV": 1.52}, {"dissociative attachment": "e⁻ + MoI5 → MoI4 + I⁻", "eV": {"ωB97M-V": -2.56, "PBE0-D3(BJ)": -2.23, "r²SCAN-D4": -2.3, "B2GP-PLYP-D3(BJ)": -1.76, "CCSD(T)": -2.3}, "agreement": "They agree on its sign, and span 0.80 eV (31% of ωB97M-V's).", "of_which_eV": {"zero-point": -0.02, "spin–orbit": 0.12}, "dissociation_energy_of_MoI5⁻_into_these_in_ωB97M-V_eV": 1.88}, {"ion pair": "e⁻ + MoI5 → MoI4⁺ + I⁻ + e⁻", "eV": {"ωB97M-V": 5.66, "PBE0-D3(BJ)": 5.69, "r²SCAN-D4": 5.48, "B2GP-PLYP-D3(BJ)": 5.7, "CCSD(T)": 5.54}, "agreement": "They agree on its sign, and span 0.22 eV (4% of ωB97M-V's).", "of_which_eV": {"zero-point": -0.01, "spin–orbit": 0.06}}]}], "notes": ["In ωB97M-V the lowest dissociative ionisation here is e⁻ + MoI5 → MoI4⁺ + I + 2 e⁻, at 8.58 eV. It's the lowest in the other methods too.", "In ωB97M-V the lowest dissociative attachment here is e⁻ + MoI5 → MoI4⁻ + I, at -2.92 eV. Another is lower in r²SCAN-D4 and B2GP-PLYP-D3(BJ)."]}, "structures": [{"species": "MoI5", "spin": "doublet", "⟨S²⟩_in_ωB97M-V": 0.78, "in_ωB97X-D3(BJ)": {"parts": [{"part": "Mo", "count": 1, "Hirshfeld_charge_e": 0.35, "Hirshfeld_spin": 0.93}, {"part": "I", "count": 4, "distances_Å": {"Mo–I": 2.591}, "Hirshfeld_charge_e": -0.1, "Hirshfeld_spin": 0.02}, {"part": "I", "count": 1, "distances_Å": {"Mo–I": 2.487}, "Hirshfeld_charge_e": 0.04, "Hirshfeld_spin": -0.02}], "angles_degrees": {"I–Mo–I": [85, 107, 146]}, "zero_point_energy_eV": 0.105, "harmonic_wavenumbers_cm⁻¹": "17 56 56 86 88 89 106 148 189 273 274 311", "atoms_Å": "Mo 0.000 0.000 0.000; I -1.716 -0.465 -1.886; I -1.822 -0.939 1.587; I 0.628 1.527 1.999; I 1.773 -1.734 -0.189; I 0.736 2.002 -1.473"}}, {"species": "MoI5⁺", "spin": "triplet", "⟨S²⟩_in_ωB97M-V": 2.02, "spins_relaxed": ["singlet", "triplet"], "electronic_energies_of_other_low_spins_over_this_one_eV": {"singlet": {"ωB97M-V": 0.04, "PBE0-D3(BJ)": 0.05, "r²SCAN-D4": 0.05, "B2GP-PLYP-D3(BJ)": 0.04, "note": "This is a mixture of spins (⟨S²⟩ is 1.02 in ωB97M-V), so the pure singlet's gap may differ much. It's probably about twice as large."}}, "starts_relaxed": {"by the learned potential": 38, "by DFT": 16}, "in_ωB97X-D3(BJ)": {"parts": [{"part": "Mo", "count": 1, "Hirshfeld_charge_e": 0.36, "Hirshfeld_spin": 0.85}, {"part": "I", "count": 2, "distances_Å": {"Mo–I": 2.646}, "Hirshfeld_charge_e": 0.17, "Hirshfeld_spin": 0.47}, {"part": "I", "count": 2, "distances_Å": {"Mo–I": 2.524}, "Hirshfeld_charge_e": 0.07, "Hirshfeld_spin": 0.11}, {"part": "I", "count": 1, "distances_Å": {"Mo–I": 2.459}, "Hirshfeld_charge_e": 0.18, "Hirshfeld_spin": -0.01}], "angles_degrees": {"I–Mo–I": [69, 86, 96, 107, 110, 141]}, "zero_point_energy_eV": 0.109, "harmonic_wavenumbers_cm⁻¹": "24 56 59 63 82 82 133 154 196 286 291 326", "atoms_Å": "Mo 0.000 0.000 0.000; I -2.053 -0.519 -1.587; I -2.011 -1.069 1.346; I 0.564 1.220 2.137; I 1.757 -1.686 -0.345; I 0.505 1.922 -1.555"}}, {"species": "MoI5⁻", "spin": "triplet", "⟨S²⟩_in_ωB97M-V": 2.03, "spins_relaxed": ["singlet", "triplet"], "electronic_energies_of_other_low_spins_over_this_one_eV": {"singlet": {"ωB97M-V": 0.37, "PBE0-D3(BJ)": 0.36, "r²SCAN-D4": 0.37, "B2GP-PLYP-D3(BJ)": 0.33, "note": "This is a mixture of spins (⟨S²⟩ is 1.00 in ωB97M-V), so the pure singlet's gap may differ much. It's probably about twice as large."}}, "starts_relaxed": {"by the learned potential": 23, "by DFT": 15}, "in_ωB97X-D3(BJ)": {"parts": [{"part": "Mo", "count": 1, "Hirshfeld_charge_e": 0.3, "Hirshfeld_spin": 1.7}, {"part": "I", "count": 3, "distances_Å": {"Mo–I": 2.585}, "Hirshfeld_charge_e": -0.2, "Hirshfeld_spin": 0.02}, {"part": "I", "count": 2, "distances_Å": {"Mo–I": 2.688}, "Hirshfeld_charge_e": -0.35, "Hirshfeld_spin": 0.12}], "angles_degrees": {"I–Mo–I": [90, 120, 180]}, "zero_point_energy_eV": 0.096, "harmonic_wavenumbers_cm⁻¹": "32 33 74 75 77 78 78 138 173 229 278 279", "atoms_Å": "Mo 0.000 0.000 0.000; I -1.071 0.664 2.257; I -0.533 1.372 -2.125; I 1.598 -2.029 -0.121; I 2.089 1.612 0.513; I -2.086 -1.611 -0.526"}}], "notes_on_the_results": {"doubts": ["ωB97M-V is 0.55 eV from CCSD(T) for e⁻ + MoI5 → MoI4⁻ + I (and over 0.35 eV for the adiabatic electron affinity, the vertical electron affinity and the anion's vertical detachment energy), so the main value is unsure.", "CCSD(T) is unsure, since its triples move it by 0.92 eV for e⁻ + MoI5 → MoI4⁻ + I (and over 0.6 eV for 1 more threshold).", "The spin–orbit shift, which is only rough for a transition metal's ions, is 0.40 eV for e⁻ + MoI5 → MoI4 + I⁺ + 2 e⁻.", "The singlet of MoI5⁺ lies too close to its triplet to be sure of its spin.", "The methods disagree on the form of MoI5⁺: another is lower in ωB97M-V, by up to 0.13 eV.", "In r²SCAN-D4 the adiabatic ionisation energy is above the vertical one, by up to 0.14 eV in electronic energy, which a method's own lowest structures and states couldn't give. These are single points on ωB97X-D3(BJ)'s, so at least one of the two values is poor there.", "In r²SCAN-D4 the adiabatic affinity is above the vertical detachment energy, by up to 0.10 eV in electronic energy, which a method's own lowest structures and states couldn't give. These are single points on ωB97X-D3(BJ)'s, so at least one of the two values is poor there."]}, "run_times": ["ωB97X-D3(BJ) relaxations of a neutral species, with its vibrations, and its single points in four functionals and with spin–orbit coupling, and its ions at that structure, its Hartree–Fock orbitals and its dipole in small fields, in PySCF (6 atoms): 3,901 s on 16 vCPUs (AMD EPYC).", "CCSD(T) in a quadruple-zeta basis, in PySCF, 6 runs (6 atoms): 3,605 to 11,785 s each on 32 vCPUs (AMD EPYC, Intel Xeon).", "search over the ions' shapes, conformers and spins, with the learned potential OrbMol-v2, 2 runs (5 to 6 atoms): 21 to 43 s each on 4 vCPUs (AMD EPYC, Intel Xeon).", "ωB97X-D3(BJ) relaxations of a cation, with its vibrations, and its single points in four functionals and with spin–orbit coupling, in PySCF (6 atoms): 6,161 s on 16 vCPUs (AMD EPYC).", "ωB97X-D3(BJ) relaxations of an anion, with its vibrations, and its single points in four functionals and with spin–orbit coupling, in PySCF (6 atoms): 5,297 s on 16 vCPUs (AMD EPYC).", "ωB97X-D3(BJ) relaxations of a cation, with its vibrations, and its single points in four functionals and with spin–orbit coupling, in PySCF, 2 runs (5 to 6 atoms): 1,584 to 1,587 s each on 8 vCPUs (AMD EPYC, Intel Xeon).", "ωB97X-D3(BJ) relaxations of a neutral species, with its vibrations, and its single points in four functionals and with spin–orbit coupling, and its ions at that structure, its Hartree–Fock orbitals and its dipole in small fields, in PySCF (5 atoms): 2,535 s on 8 vCPUs (AMD EPYC).", "CCSD(T) in a quadruple-zeta basis, in PySCF, 6 runs (5 atoms): 2,681 to 4,946 s each on 16 vCPUs (AMD EPYC, Intel Xeon).", "ωB97X-D3(BJ) relaxations of an anion, with its vibrations, and its single points in four functionals and with spin–orbit coupling, in PySCF (5 atoms): 3,032 s on 8 vCPUs (AMD EPYC).", "ωB97X-D3(BJ) relaxations of a neutral species, with its vibrations, and its single points in four functionals and with spin–orbit coupling, and its ions at that structure, its Hartree–Fock orbitals and its dipole in small fields, in PySCF (1 atoms): 43 s on 4 vCPUs (AMD EPYC).", "CCSD(T) in a quadruple-zeta basis, in PySCF, 3 runs (1 atoms): 11 to 45 s each on 4 vCPUs (AMD EPYC).", "ωB97X-D3(BJ) relaxations of a cation, with its vibrations, and its single points in four functionals and with spin–orbit coupling, in PySCF (1 atoms): 61 s on 4 vCPUs (AMD EPYC).", "ωB97X-D3(BJ) relaxations of an anion, with its vibrations, and its single points in four functionals and with spin–orbit coupling, in PySCF (1 atoms): 39 s on 4 vCPUs (AMD EPYC)."]}